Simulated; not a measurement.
{"material": "amorphous SiO₂/largely crystalline HfO₂ with an oxide layer of 75% Tb and 25% Pr", "family": "dipole layers between amorphous silica and largely crystalline hafnia", "design": {"dopant": "Pr", "codopant": "Tb", "share": 75}, "added_cations_1e14_per_cm2": {"Pr": 1.81, "Tb": 5.44}, "method": "Learned potentials made this structure. NEP89 quenched the two films, and PET-MAD relaxed them, and then, with every mass set to 25 u, melted the middle of the stack at 5000 K, held it at 3200 K for 4.5 ps, cooled it to 1400 K in 9 ps and then to 100 K, and relaxed it. r²SCAN in our DFT code at 500 eV (PAW, Γ point, dipole correction) then relaxed it for up to 12 steps, towards 0.12 eV/Å. Atoms tagged 0 stayed where the potentials put them, and those tagged 2 moved as one body. The undoped stacks' and crystalline oxides' values were calculated beforehand in our DFT code, with the same PAW files. A threshold shift is the vacuum step of a blank, which is the same stack with a layer of HfO₂, less this stack's. The learned potential is poor for open 4f shells, so it melted La in place of Pr, and only the DFT relaxation tells the two apart. There Pr is trivalent, with its 4f electrons held in the core, so their levels are left out of the gap. The learned potential is poor for open 4f shells, so it melted Y in place of Tb, and only the DFT relaxation tells the two apart. There Tb is trivalent, with its 4f electrons held in the core, so their levels are left out of the gap.", "check_against_measurements": "This method missed its check: for six elements, differences between mean shifts were 0.32 V off, where 0.25 was allowed and predicting no change gives 0.44. That supports a large change's direction, and not its size. The other quantities are unchecked. No measured shift was compared for Pr. No measured shift was compared for Tb.", "limits": "There is no silicon channel, gate metal or fixed charge, and the layer was put at the interface by hand. The potentials have no explicit long-range electrostatics. PET-MAD's energies favour large dipoles more than r²SCAN's do, so it probably exaggerates differences between layers. The slab's free faces can set its gap. The melt's height is fixed by an assumed volume for each oxide, which the added thickness mostly repeats.", "note": "This is one small glass. Its step scatters from glass to glass by 0.6 to 1.2 V, depending on the layer, so only the mean of many is a prediction. A state's shares are as our DFT code divides it among the atoms, and another division would give other shares.", "caution": "Some of these results are doubtful; see the notes after them.", "zero_of_the_shifts": "The blank only adds HfO₂ to HfO₂, which should shift nothing, yet its vacuum step lies 0.26 ± 0.05 V from that of the stack with no layer, for an unknown cause. So the zero of these shifts is unsure by about that much, and those from the blank were mostly more negative than the measured ones.", "threshold_shift_of_all_cells_V": {"mean": -0.464, "standard_error": 0.074, "cells": 128, "mean_from_the_stack_with_no_layer": -0.199}, "r2SCAN": {"vacuum_step_hafnia_less_silica_eV": -0.455, "slab_gap_eV": 4.044, "highest_filled_state_shares": {"O": 0.95, "Si": 0.0, "Hf": 0.05, "Tb": 0.0, "Pr": 0.0}, "lowest_empty_state_shares": {"O": 0.54, "Si": 0.05, "Hf": 0.34, "Tb": 0.06, "Pr": 0.02}, "threshold_shift_V": -1.153, "largest_force_left_eV_per_angstrom": 0.46, "dopants": {"Pr": {"effective_coordination_number": 6.71, "oxygen_bond_angstrom": 2.481, "share_of_its_oxygens_on_Si": 0.86, "share_of_its_oxygens_on_Hf": 0.29}, "Tb": {"effective_coordination_number": 5.32, "oxygen_bond_angstrom": 2.246, "share_of_its_oxygens_on_Si": 0.42, "share_of_its_oxygens_on_Hf": 0.77}}, "Si_O_Si_bridges": 39, "oxygens_on_one_Si": 18, "O_O_bonds": 0}, "structure_from_the_learned_potentials": {"cell_angstrom": [10.5, 10.5, 29.0], "elements": "O O O Si O Si O Si O O O Si Si O Si O Si O O Si O O O Si Si O O O Si Si O Si O Si O Si O Si O Si O O Si O Si O O O O Si O O O O O O O O O O Si O Si O Si O O O O O Si O Hf Hf O Hf O O O O O O Hf O Hf Hf O Hf O Hf O O O O O Hf Hf Hf O O Hf O Hf O O O O Hf Hf O O O Hf O O O Hf O O Hf O O O Hf O O O O O O Hf O Hf O O O Hf O O Hf O O Hf O O O O O O O O O Tb Tb Tb O O Pr Pr O Tb Tb O Tb", "tags": "11101001101000111110100100000011100101010110010010110101001111001000111022211212212212111122111211121212112121212212112221222121211121221212122111111111111111111111", "positions_angstrom": [[2.519, 5.868, 10.014], [1.572, 2.636, 13.676], [4.538, 0.582, 9.921], [3.048, 6.274, 8.528], [5.894, 5.93, 10.016], [3.704, 4.766, 6.063], [3.866, 1.414, 7.573], [3.429, 10.372, 10.818], [9.483, 5.191, 13.406], [5.513, 8.206, 5.448], [0.209, 6.171, 11.304], [8.765, 9.824, 6.381], [5.03, 0.634, 8.39], [2.208, 0.648, 5.624], [1.828, 6.126, 11.444], [8.924, 6.002, 15.855], [5.694, 7.308, 9.103], [6.793, 0.235, 17.164], [8.364, 1.693, 9.949], [8.962, 6.721, 6.572], [6.432, 4.411, 12.152], [8.94, 5.704, 7.852], [10.147, 10.12, 5.536], [9.993, 5.155, 14.981], [7.987, 1.631, 8.367], [7.657, 6.452, 5.601], [0.04, 3.918, 9.009], [5.44, 9.821, 7.499], [5.764, 9.775, 5.892], [8.961, 4.293, 8.648], [6.883, 0.909, 12.092], [3.527, 8.278, 12.78], [0.275, 1.01, 9.958], [3.611, 1.467, 5.973], [2.461, 5.691, 5.46], [7.052, 5.239, 10.914], [8.666, 0.412, 7.57], [8.345, 0.917, 11.373], [1.766, 6.825, 7.707], [1.34, 0.355, 8.848], [6.324, 6.992, 7.645], [8.072, 4.398, 9.983], [2.375, 3.359, 12.416], [6.371, 1.542, 8.44], [6.106, 6.777, 6.04], [8.72, 9.838, 11.162], [8.414, 3.063, 7.718], [5.112, 5.533, 5.637], [4.227, 9.22, 11.613], [1.471, 6.856, 6.098], [6.345, 8.476, 9.945], [2.257, 9.877, 9.794], [4.819, 0.511, 5.296], [3.274, 3.254, 17.338], [8.879, 8.308, 6.977], [8.028, 6.442, 11.55], [3.632, 4.993, 7.683], [3.628, 3.132, 5.65], [1.706, 1.917, 8.43], [1.653, 3.067, 10.963], [7.861, 0.464, 15.956], [2.171, 7.618, 12.095], [1.202, 9.896, 6.043], [1.726, 8.403, 5.563], [9.476, 6.436, 12.364], [1.096, 9.805, 7.647], [4.09, 7.516, 8.726], [7.354, 10.024, 5.564], [9.477, 1.422, 12.439], [2.55, 0.562, 11.973], [0.838, 2.625, 9.644], [10.402, 6.494, 5.83], [4.043, 9.501, 23.27], [9.299, 9.496, 23.282], [5.189, 0.748, 23.704], [2.837, 9.722, 19.426], [3.845, 2.734, 12.736], [0.263, 2.496, 21.885], [4.728, 1.46, 14.851], [5.515, 6.0, 21.885], [5.185, 4.25, 23.699], [4.582, 8.98, 18.658], [4.039, 5.997, 23.269], [8.045, 2.496, 21.699], [4.366, 1.691, 16.886], [1.38, 0.748, 22.167], [6.653, 4.249, 20.123], [4.803, 7.45, 17.204], [0.855, 2.396, 18.008], [7.589, 5.968, 19.49], [0.266, 9.497, 21.887], [8.04, 5.999, 21.698], [1.474, 0.755, 20.041], [1.854, 4.262, 20.043], [3.746, 1.019, 18.727], [1.375, 7.746, 22.163], [1.644, 9.343, 15.928], [2.297, 2.495, 19.19], [4.234, 6.071, 18.495], [2.749, 0.752, 23.642], [2.913, 0.996, 13.987], [10.442, 7.742, 23.697], [2.613, 6.04, 19.575], [5.185, 7.748, 23.7], [0.913, 0.042, 14.248], [6.662, 0.621, 19.964], [8.003, 0.748, 23.66], [8.288, 7.927, 15.623], [4.04, 2.497, 23.272], [7.862, 9.768, 14.86], [2.788, 5.994, 21.68], [8.512, 2.575, 18.29], [1.376, 4.246, 22.164], [2.794, 9.508, 21.682], [9.418, 6.277, 19.237], [5.52, 9.501, 21.89], [6.878, 2.483, 19.276], [6.499, 4.022, 14.98], [2.746, 4.249, 23.638], [9.297, 2.493, 23.282], [0.26, 5.995, 21.882], [6.718, 7.713, 19.955], [8.0, 7.748, 23.655], [6.631, 4.248, 22.181], [10.442, 4.245, 23.699], [1.493, 6.067, 17.967], [2.793, 2.495, 21.681], [5.992, 2.744, 17.514], [2.746, 7.75, 23.632], [7.675, 1.843, 15.106], [6.931, 9.414, 18.847], [9.649, 7.885, 13.032], [9.294, 5.994, 23.281], [4.67, 7.214, 12.914], [7.999, 4.247, 23.655], [8.049, 9.505, 21.699], [7.695, 3.782, 16.517], [10.446, 0.745, 23.702], [1.79, 7.881, 19.957], [6.635, 0.749, 22.184], [8.887, 9.369, 18.689], [5.519, 2.498, 21.891], [6.63, 7.749, 22.182], [6.816, 8.026, 17.074], [1.384, 9.687, 17.969], [10.341, 8.355, 16.128], [2.692, 0.637, 16.024], [3.11, 9.275, 13.985], [7.172, 5.222, 17.701], [7.177, 7.34, 14.126], [2.376, 4.99, 12.474], [4.574, 6.064, 15.749], [5.802, 5.776, 13.992], [6.103, 2.479, 13.425], [10.043, 0.855, 18.498], [1.035, 5.49, 15.059], [9.442, 0.636, 16.406], [6.837, 8.782, 12.123], [0.324, 9.7, 12.102], [3.019, 8.041, 16.481], [0.042, 7.75, 18.317], [2.643, 5.217, 16.384], [9.611, 3.671, 15.567], [10.048, 1.802, 14.514]]}, "structure_after_r2SCAN": {"cell_angstrom": [10.5, 10.5, 29.0], "elements": "O O O Si O Si O Si O O O Si Si O Si O Si O O Si O O O Si Si O O O Si Si O Si O Si O Si O Si O Si O O Si O Si O O O O Si O O O O O O O O O O Si O Si O Si O O O O O Si O Hf Hf O Hf O O O O O O Hf O Hf Hf O Hf O Hf O O O O O Hf Hf Hf O O Hf O Hf O O O O Hf Hf O O O Hf O O O Hf O O Hf O O O Hf O O O O O O Hf O Hf O O O Hf O O Hf O O Hf O O O O O O O O O Tb Tb Tb O O Pr Pr O Tb Tb O Tb", "tags": "11101001101000111110100100000011100101010110010010110101001111001000111022211212212212111122111211121212112121212212112221222121211121221212122111111111111111111111", "positions_angstrom": [[2.478, 5.818, 9.98], [1.537, 2.669, 13.716], [4.513, 0.625, 9.911], [3.048, 6.274, 8.528], [5.854, 5.92, 9.966], [3.704, 4.766, 6.063], [3.866, 1.414, 7.573], [3.424, 10.376, 10.797], [9.262, 5.296, 13.455], [5.513, 8.206, 5.448], [0.157, 6.045, 11.322], [8.765, 9.824, 6.381], [5.03, 0.634, 8.39], [2.208, 0.648, 5.624], [1.776, 6.088, 11.404], [9.127, 6.246, 16.005], [5.693, 7.326, 9.1], [6.312, 0.12, 16.783], [8.382, 1.718, 9.94], [8.962, 6.721, 6.572], [6.386, 4.366, 12.05], [8.94, 5.704, 7.852], [10.147, 10.12, 5.536], [9.826, 5.18, 15.004], [7.987, 1.631, 8.367], [7.657, 6.452, 5.601], [0.04, 3.918, 9.009], [5.44, 9.821, 7.499], [5.764, 9.775, 5.892], [8.961, 4.293, 8.648], [6.831, 0.826, 11.979], [3.51, 8.239, 12.685], [0.266, 0.99, 9.941], [3.611, 1.467, 5.973], [2.461, 5.691, 5.46], [7.013, 5.227, 10.846], [8.666, 0.412, 7.57], [8.317, 0.884, 11.334], [1.766, 6.825, 7.707], [1.348, 0.361, 8.841], [6.324, 6.992, 7.645], [8.056, 4.383, 9.96], [2.302, 3.373, 12.422], [6.371, 1.542, 8.44], [6.106, 6.777, 6.04], [8.722, 9.837, 11.069], [8.414, 3.063, 7.718], [5.112, 5.533, 5.637], [4.224, 9.23, 11.577], [1.471, 6.856, 6.098], [6.338, 8.493, 9.928], [2.256, 9.871, 9.774], [4.819, 0.511, 5.296], [3.168, 2.88, 17.15], [8.879, 8.308, 6.977], [7.968, 6.432, 11.484], [3.632, 4.993, 7.683], [3.628, 3.132, 5.65], [1.716, 1.928, 8.446], [1.55, 3.06, 10.998], [7.469, 0.359, 15.627], [2.157, 7.593, 11.977], [1.202, 9.896, 6.043], [1.726, 8.403, 5.563], [9.406, 6.447, 12.324], [1.096, 9.805, 7.647], [4.09, 7.516, 8.726], [7.354, 10.024, 5.564], [9.409, 1.389, 12.45], [2.532, 0.564, 11.939], [0.81, 2.617, 9.646], [10.402, 6.494, 5.83], [3.816, 9.198, 22.989], [9.073, 9.193, 23.001], [4.963, 0.444, 23.423], [2.579, 9.415, 19.197], [3.766, 2.734, 12.659], [0.037, 2.192, 21.605], [4.649, 1.372, 14.729], [5.288, 5.696, 21.604], [4.959, 3.947, 23.418], [4.37, 8.719, 18.431], [3.812, 5.694, 22.988], [7.819, 2.193, 21.418], [4.388, 1.289, 16.797], [1.154, 0.444, 21.887], [6.548, 4.032, 19.862], [4.519, 7.157, 16.983], [0.627, 1.904, 17.487], [7.5, 5.763, 19.27], [0.04, 9.194, 21.606], [7.814, 5.696, 21.418], [1.199, 0.464, 19.748], [1.601, 3.876, 19.748], [3.534, 0.701, 18.593], [1.149, 7.443, 21.883], [1.579, 9.18, 15.682], [2.021, 2.165, 18.752], [4.006, 5.714, 18.235], [2.523, 0.449, 23.362], [2.817, 0.968, 13.942], [10.216, 7.439, 23.416], [2.383, 5.666, 19.301], [4.958, 7.445, 23.42], [0.855, 0.112, 14.174], [6.519, 0.291, 19.672], [7.777, 0.445, 23.38], [8.187, 8.021, 15.593], [3.813, 2.194, 22.991], [7.445, 9.665, 14.542], [2.562, 5.691, 21.4], [8.408, 2.245, 18.125], [1.15, 3.942, 21.884], [2.568, 9.205, 21.401], [9.317, 6.095, 19.038], [5.294, 9.197, 21.61], [6.867, 2.205, 19.228], [6.215, 3.887, 14.894], [2.519, 3.946, 23.357], [9.071, 2.19, 23.001], [0.034, 5.692, 21.601], [6.527, 7.459, 19.679], [7.774, 7.445, 23.374], [6.404, 3.945, 21.9], [10.216, 3.941, 23.419], [1.318, 5.551, 17.665], [2.566, 2.192, 21.4], [5.85, 2.575, 17.525], [2.52, 7.446, 23.352], [7.481, 1.778, 14.862], [6.582, 9.095, 18.499], [9.61, 7.949, 12.818], [9.068, 5.691, 23.0], [4.72, 7.257, 12.871], [7.773, 3.944, 23.374], [7.823, 9.202, 21.418], [7.354, 3.528, 16.42], [10.22, 0.442, 23.421], [1.594, 7.519, 19.633], [6.408, 0.446, 21.904], [8.514, 8.897, 17.941], [5.293, 2.195, 21.61], [6.403, 7.446, 21.901], [6.417, 7.884, 16.745], [1.154, 9.381, 17.734], [10.259, 8.438, 15.688], [2.734, 0.36, 15.934], [2.969, 9.176, 13.885], [7.074, 5.13, 17.431], [7.328, 7.189, 14.071], [2.372, 4.998, 12.455], [4.399, 5.862, 15.468], [5.846, 5.726, 13.864], [5.95, 2.427, 13.228], [9.827, 0.384, 18.205], [0.91, 5.219, 14.908], [9.027, 0.386, 16.14], [6.903, 8.747, 12.143], [0.312, 9.764, 12.042], [2.715, 7.688, 16.331], [-0.038, 7.276, 17.758], [2.594, 4.796, 16.1], [9.258, 3.727, 15.521], [9.926, 1.798, 14.57]]}, "notes_on_the_results": {"known_limit": "Where our DFT code holds a lanthanide's 4f shell in the core, it uses pslibrary's PAW files with an added f projector. That projector was set by agreement with VASP, so a repeat in VASP isn't wholly independent. "}, "run_times": ["melt and quench of 2 cells with the learned potential PET-MAD, 64 runs (164 atoms): 2,642 to 5,636 s each on 4 vCPUs (AMD EPYC, Intel Xeon).", "r²SCAN relaxation in our DFT code, 128 runs (164 atoms): 145 to 1,518 s each on 16 vCPUs (AMD EPYC, Intel Xeon).", "HSE06 single point in our DFT code, 4 runs (164 atoms): 459 to 726 s each on 16 vCPUs (AMD EPYC)."]}